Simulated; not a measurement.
{"formula": "K8Na3Tl13", "space_group": "R-3m", "property": "surface energy and work function", "of": {"face": "(0 0 0 1)", "terminations": ["3 Tl, with K at 0.29 Å beneath it as cut", "3 Na, with 3 Tl at 1.43 Å beneath it as cut"]}, "method": {"name": "r²SCAN on a slab", "program": "dft", "known_error": "In our r²SCAN tests, work functions were 0.2 eV too low on average and up to 0.7 (37 faces of 16 crystals), and five elements' mean surface energies within 21% of measurement; compounds' are untested."}, "notes": ["The surface stress is rough: in our test on one face of a metal, it went from 0.8 to 1.9 N/m with the mesh and the thickness.", "The cut breaks 11.2 K–Tl (3.77 to 3.86 Å), 8.4 K–Na (3.64 to 4.10 Å) and 8.4 Na–Tl (3.16 to 3.34 Å) bonds per nm², besides 5.6 K–K (4.76 Å) contacts, for the two new faces together.", "The slab's two sides differ, so its energy and stress are their means, and any pair of numbers is in the order of the terminations.", "The slab is bare and stoichiometric. A learned potential (PET-OMat) chose its cut and starting positions, from which r²SCAN relaxed it, with its middle held. A reconstruction may have been missed, and no other thickness was tried.", "The values leave out spin–orbit coupling."], "caution": "Some of these results are doubtful; see the notes after them.", "values": {"mean_surface_energy_J_per_m2": 0.35, "work_function_eV": [2.89, 2.32], "mean_tensile_surface_stress_averaged_over_directions_N_per_m": 0.3, "outer_atoms_move_out_from_slab_middle_A": [{"Tl": 0.2}, {"Na": 0.29}]}, "structure": {"cell": {"a": 11.127, "c": 23.388}, "sites": [["K", "6c", 0, 0, 0.2398], ["K", "18h", 0.1334, 0.8666, 0.4143], ["Na", "9d", 0.5, 0, 0.5], ["Tl", "3a", 0, 0, 0], ["Tl", "18h", 0.1085, 0.8915, 0.1057], ["Tl", "18h", 0.165, 0.835, 0.6905]], "relaxed_in": "r²SCAN", "starting_structure": "a calculated one from the Materials Cloud three-dimensional crystals database, as copied in the data set Massive Atomic Diversity", "slab": {"atoms": 48, "thickness_A": 15.6, "surface_cell": {"a": 11.13, "b": 11.13, "gamma": 120.0}}}, "ground_state": {"method": "r²SCAN", "program": "dft", "energy_above_hull_meV_per_atom": 0, "magnetic_order": "none"}, "notes_on_the_results": {"notes": ["The atoms of so soft a crystal can stay where the learned potential left them, with forces under the limit, so the outer atoms' moves are unsure.", "Another cut of this face gives 0.33 J/m²."]}, "run_times": {"this_property": ["The learned potential PET-OMat, first guess at the structure, which DFT may not use (24 atoms): 8 s on 4 vCPUs (AMD EPYC).", "The learned potential PET-OMat, screening and relaxations of candidate slabs, 3 runs (at most 112 atoms): from 1.7 min (1 face) to 5.5 min (13 faces) on 16 vCPUs (AMD EPYC), summing to 9.4 min.", "r²SCAN relaxation in a fixed cell, 6 runs (cell with vacuum): from 80 s (48 atoms, 16 k-points, 6 steps) to 7.6 min (96 atoms, 8 k-points, 11 steps) on 16 vCPUs (AMD EPYC), summing to 19 min.", "r²SCAN single point, 11 runs: from 50 s (24 atoms, 225 k-points) to 4.9 min (96 atoms, 18 k-points, cell with vacuum) on 16 vCPUs (AMD EPYC), summing to 22 min.", "Together these used 14 vCPU-hours.", "These runs were for 6 cuts of its faces together."]}}